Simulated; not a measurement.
{"step": "CH3CH2CH* → CH3CH2C* + H*", "face": "tetragonal MoSi₂(112)", "about": "Part of a network of reactions for the thermal atomic layer deposition of MoSi2 on itself. The slab was cut from the crystal at rev-vdW-DF2's lattice (a = 3.215, c = 7.867 Å), and is 8.3 Å thick, with its lowest 57% of atoms held and Si outermost. In rev-vdW-DF2 it had the lowest surface energy of 19 endings of 9 low-index faces that aren't polar, each in its smallest cell, at chemical potentials midway between those of the film's equilibria with its two neighbouring solids. In rev-vdW-DF2's tests of this slab with Cl, CO and an adatom, a finer k-mesh than the energies' moved an energy of adsorption by up to 0.02 eV (1.8%), a wider cell (where the site was the same) by 0.03 eV (2.3%), and more held layers by 0.09 eV (7.4%), where the percentages are of those energies' mean size. Its outer atoms shift off their symmetric places, in patterns that lie within 0.02 eV a cell of one another. The film is taken to be this form of the crystal, though it may grow in another, or be amorphous.", "method": "Plane-wave PAW DFT in our DFT code. rev-vdW-DF2 made the structures and vibrations, from starts that learned potentials proposed, and r²SCAN+rVV10, optB88-vdW and RPBE are single points on those structures. optB88-vdW is close kin to rev-vdW-DF2, so their agreement shows little, and RPBE has no dispersion, so it binds large fragments too weakly. A star marks what is adsorbed. Each fragment is alone in its cell on a clean face, where a film that grows is crowded and rough. Energies are electronic, with no zero-point energy unless they say so. The slab is Mo24Si60, with its lowest 48 atoms held, in a cell of 1.24 nm² by 25 Å, with a dipole correction. Its k-mesh is 2×2 shifted for structures and 3×3 for energies, which are extrapolated from a Gaussian smearing of 0.2 eV. Each energy had a search for lower electronic states. rev-vdW-DF2's also tested for a magnet, and the other methods have spin only where it found one. Wavenumbers are with the slab held still, so by the reduced mass the stretch of a bond to one of its atoms is too low, by up to about half where that atom is much the lighter. Reactants and products are each at their lowest found, and apart, from runs that aren't among those timed here. Atoms count as bonded within 1.22 times the sum of their covalent radii plus 0.1 Å, and hollows of different stacking aren't told apart.", "search": "The learned potential PET-MAD began 18 scans and 40 guesses with the bonds half made, and refined the lowest, which it also tried at 24 other places. Another learned potential climbed from 32 copies of the lowest tops. DFT tried 3 of the lowest paths, and a lower one may exist. Moves between sites and conformers are taken to be faster than the step. One calculator jumped between all these structures, which is the likely cause of any warning on its trajectory's energy.", "known_errors": ["Against 15 barriers of small molecules on Ru, Rh, Ir and NiAl, derived from measurements (three are those of functionals that match molecular beams, one of them RPBE), the mean absolute error was 0.41 eV (46% of the mean size) in rev-vdW-DF2, 0.50 (55%) in r²SCAN+rVV10, 0.35 (39%) in optB88-vdW and 0.16 (18%) in RPBE. On average rev-vdW-DF2 put the 7 from the gas 0.56 eV (77%) too low, the 5 splittings on the surface 0.29 eV (31%) too low and the 3 recombinations 0.28 eV (22%) too high. In rev-vdW-DF2, 29 differences between them of over 0.2 eV (0.87 on average) were 58% off, and 86% had the right sign. So rev-vdW-DF2 missed our pass mark (0.2 eV and 25%, with differences under 50% off and 85% right in sign). RPBE met it. Trends between faces are barely tested. No measured case had a halogen, a precursor or a large ligand, or was on Mo or a silicide.", "A random 162 steps were searched again on PET-MAD alone, about three times as hard and from another seed. In rev-vdW-DF2 its top was over 0.1 eV lower (about 14% of a typical barrier) in 24, and that much higher in 11. Only 10 of the lower ones were converged saddles that lead to the products, and those were at most 0.5 eV lower.", "As a test of the program alone, VASP made r²SCAN+rVV10 single points on the same structures for 1099 steps of smaller fragments without spin. Its barriers differed from our DFT code's by a mean 0.004 eV (0.6% of their mean size), and by at most 0.03."], "outcome": "The top is a saddle that was converged on DFT's forces, with a negative curvature along its mode. DFT relaxations from its two sides gave the structures before and after it. Those could stop at 0.05 eV/Å, so either may be a shelf and no true minimum.", "top_above_the_reactants_eV": {"rev-vdW-DF2": 0.71, "r²SCAN+rVV10": 0.82, "optB88-vdW": 0.76, "RPBE": 0.83, "range": "0.12 eV, 15% of their mean size (0.11 eV without RPBE)"}, "reaction_energy_eV": {"rev-vdW-DF2": -0.32, "r²SCAN+rVV10": -0.37, "optB88-vdW": -0.35, "RPBE": -0.27, "range": "0.10 eV, 31% of their mean size (0.05 eV without RPBE)", "signs": "agree"}, "rates": {"about": "By transition-state theory, at kT/h over the highest in free energy of the top and the two sides, with no tunnelling, diffusion or count of equivalent paths. Where two fragments meet, a constant is per site, and is to be multiplied by both coverages. The adsorbate's atoms vibrate harmonically on a rigid slab, with imaginary modes and those under 50 cm⁻¹ raised to that, which understates the entropy of what is loosely bound.", "°C": [200, 300, 400], "forward": {"rev-vdW-DF2_zero_point_change_to_the_top_eV": -0.15, "rev-vdW-DF2_prefactor_over_the_top_at_300_°C_per_s": "6.0e+12", "log10_rate_constant_per_s": {"rev-vdW-DF2": [6.7, 7.8, 8.6], "r²SCAN+rVV10": [5.6, 6.9, 7.8], "optB88-vdW": [6.2, 7.4, 8.3], "RPBE": [5.4, 6.8, 7.7], "range": [1.3, 1.0, 0.9], "range_without_RPBE": [1.1, 0.9, 0.8]}}, "backward": {"rev-vdW-DF2_zero_point_change_to_the_top_eV": -0.05, "rev-vdW-DF2_prefactor_over_the_top_at_300_°C_per_s": "6.3e+12", "log10_rate_constant_per_s": {"rev-vdW-DF2": [2.2, 4.1, 5.4], "r²SCAN+rVV10": [0.7, 2.9, 4.4], "optB88-vdW": [1.5, 3.5, 4.9], "RPBE": [1.5, 3.6, 5.0], "range": [1.5, 1.2, 1.0], "range_without_RPBE": [1.5, 1.2, 1.0]}}}, "in_rev-vdW-DF2": {"apart": {"CH3CH2CH*": "C to 2 Si", "CH3CH2C*": "C to 1 Mo and 2 Si", "H*": "H to 1 Si"}, "along_the_path": {"before": {"eV_against_the_top_on_the_structures_mesh": -0.38, "parting_C1–H2_Å": 1.14, "bonded": "C to 1 Mo and 2 Si; H to 1 Mo"}, "top": {"eV_against_the_top_on_the_structures_mesh": 0.0, "parting_C1–H2_Å": 1.66, "bonded": "C to 1 Mo and 2 Si; H to 1 Mo"}, "after": {"eV_against_the_top_on_the_structures_mesh": -0.19, "parting_C1–H2_Å": 2.34, "bonded": "C to 1 Mo and 2 Si; H to 1 Mo and 1 Si"}}, "at_the_top": {"bonds_to_the_slab_Å": {"C1–Si(s)": [1.86, 1.89], "C1–Mo(s)": [2.35], "H2–Mo(s)": [1.78]}, "own_bonds_Å": {"C1–C3": 1.53, "C3–H4": 1.11, "C3–H5": 1.11, "C3–C6": 1.53, "C6–H7": 1.1, "C6–H8": 1.1, "C6–H9": 1.1}, "bader_charge_e": -1.58, "bader_charges_e": {"C1": -1.53, "H2": -0.14, "C3": 0.08, "H4": -0.0, "H5": -0.0, "C6": 0.03, "H7": -0.01, "H8": -0.01, "H9": -0.0}, "work_function_eV": {"clean": 4.58, "with_it": 4.33}, "d_band_centre_of_the_bonded_atoms_when_clean_eV": -0.28, "largest_move_of_a_slab_atom_Å": 0.47, "wavenumbers_cm-1": "844i 74 100 149 215 259 418 485 521 614 789 906 1035 1068 1075 1247 1289 1360 1427 1437 1445 1679 2893 2924 2929 2993 3012", "structure_Å": "C1 0.00 0.00 0.70; H2 -1.57 -0.51 0.58; C3 -0.06 -0.40 2.17; H4 -0.26 -1.49 2.26; H5 -0.92 0.11 2.65; C6 1.22 -0.05 2.92; H7 2.09 -0.57 2.48; H8 1.42 1.03 2.87; H9 1.15 -0.34 3.98; Mo(s) -1.46 -0.06 -1.14; Si(s) 1.04 -1.01 -0.47; Si(s) 0.05 1.80 0.11"}}, "run_times": ["a search for a fragment's poses with the learned potential PET-MAD (93 atoms): 548 s on 16 vCPUs (AMD EPYC).", "a search for a step's saddles with the learned potential PET-MAD (93 atoms): 1,218 s on 16 vCPUs (AMD EPYC).", "rev-vdW-DF2 search for a saddle and its ends in our DFT code, with the learned potential PET-MAD choosing the steps (93 atoms): 736 s on 16 vCPUs (AMD EPYC).", "rev-vdW-DF2 relaxation of a slab in our DFT code (84 atoms): 23 s on 16 vCPUs (AMD EPYC).", "rev-vdW-DF2 single point on a slab in our DFT code, with a search for lower electronic states, 3 runs (84 to 93 atoms): 16 to 331 s each on 16 vCPUs (AMD EPYC).", "r²SCAN+rVV10 single point on a slab in our DFT code, with a search for lower electronic states, 2 runs (84 to 93 atoms): 92 to 198 s each on 16 vCPUs (AMD EPYC).", "optB88-vdW single point on a slab in our DFT code, with a search for lower electronic states, 2 runs (84 to 93 atoms): 29 to 48 s each on 16 vCPUs (AMD EPYC).", "RPBE single point on a slab in our DFT code, with a search for lower electronic states, 2 runs (84 to 93 atoms): 39 to 41 s each on 16 vCPUs (AMD EPYC).", "searches for saddles and their ends with a learned potential, and not DFT (93 atoms): 18 s on one shared H100.", "rev-vdW-DF2 force constants of an adsorbate by finite differences in our DFT code, 2 runs (93 atoms): 371 to 438 s each on 16 vCPUs (AMD EPYC)."]}